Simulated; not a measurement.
{"material": "amorphous Ge₁₄As₈Te₇₈", "nominal_atomic_percent": {"As": 8.0, "Ge": 14.0, "Te": 78.0}, "how_its_cells_were_made": "A learned potential (a NEP) cooled 6 melts of about 100 atoms (starting temperature 1200 K) at 0.7 K/ps, under 0.3 GPa, and another, PET-MAD, annealed them. VASP, in r²SCAN+rVV10 without spin, then relaxed each glass's atoms and volume at 0 K. The melts were cooled under a load, which was chosen to bring six trial glasses near their measured densities. So fast a quench leaves more disorder than a real glass has, and the composition may really crystallise or unmix.", "cell": "Number 3 of 6. One cell's values scatter about the glass's.", "atoms_in_the_cell": {"As": 8, "Ge": 14, "Te": 78}, "structure": {"method": "A learned potential's quench, last relaxed in r²SCAN+rVV10 by our DFT code.", "cubic_cell_side_angstrom": 15.12, "positions_angstrom": {"As": [[10.02, 8.32, 6.67], [7.83, 7.22, 7.21], [5.2, 6.42, 9.34], [13.75, 7.22, 5.17], [5.81, 14.55, 3.28], [9.07, 4.5, 12.82], [8.1, 11.33, 12.9], [10.73, 11.84, 15.07]], "Ge": [[4.44, 8.09, 5.54], [8.53, 7.11, 9.6], [3.93, 8.3, 1.32], [14.6, 5.45, 1.17], [11.17, 3.83, 2.92], [0.98, 8.86, 10.66], [1.43, 10.0, 7.29], [5.32, 11.43, 0.45], [1.24, 8.19, 14.59], [14.96, 5.63, 12.3], [7.73, 4.33, 14.9], [10.72, 14.08, 6.76], [3.38, 6.17, 11.03], [12.73, 10.46, 3.67]], "Te": [[6.02, 4.49, 5.46], [3.32, 0.21, 11.05], [14.85, 4.82, 5.43], [8.8, 5.25, 1.98], [1.71, 10.95, 14.3], [7.29, 12.34, 6.15], [12.84, 6.88, 2.63], [1.41, 4.8, 14.28], [6.73, 7.42, 11.4], [13.13, 11.31, 11.8], [11.09, 5.91, 13.78], [13.33, 11.93, 14.65], [8.58, 3.18, 4.75], [13.26, 9.45, 1.18], [11.59, 6.18, 6.39], [10.24, 9.82, 13.35], [3.79, 14.88, 1.63], [10.63, 11.51, 6.31], [3.64, 5.87, 6.69], [13.06, 14.95, 11.87], [7.62, 11.39, 10.33], [0.91, 1.25, 6.62], [1.03, 5.83, 9.92], [14.23, 14.48, 1.64], [5.75, 1.31, 12.87], [8.39, 10.2, 3.11], [12.95, 4.04, 11.87], [1.29, 4.86, 3.08], [2.06, 2.59, 10.47], [12.98, 3.35, 0.85], [5.3, 5.29, 14.87], [10.63, 11.39, 9.44], [10.76, 8.29, 10.09], [4.87, 11.61, 11.26], [9.57, 13.51, 13.34], [10.53, 12.05, 3.4], [6.13, 9.06, 14.98], [12.64, 0.23, 5.53], [3.25, 10.96, 1.95], [9.0, 4.51, 9.22], [1.23, 12.6, 7.15], [14.2, 12.76, 3.89], [14.14, 8.03, 12.92], [3.29, 2.56, 7.14], [5.16, 13.12, 13.54], [3.7, 3.98, 12.47], [1.99, 14.71, 13.54], [14.92, 1.21, 13.45], [13.97, 12.39, 8.63], [12.24, 5.47, 9.41], [10.03, 1.4, 2.63], [8.44, 14.89, 5.57], [11.35, 2.4, 6.77], [9.88, 8.06, 4.04], [3.14, 8.29, 12.56], [9.87, 2.06, 13.35], [4.26, 2.45, 4.51], [14.25, 9.24, 8.26], [3.16, 9.3, 9.06], [7.15, 12.85, 1.75], [2.0, 0.37, 4.09], [7.08, 1.49, 7.42], [4.63, 2.55, 0.97], [14.71, 14.96, 9.69], [2.18, 9.31, 4.91], [11.65, 15.12, 0.68], [6.24, 3.94, 9.54], [13.61, 3.27, 8.21], [15.09, 2.01, 2.53], [7.86, 0.53, 11.14], [9.39, 7.47, 0.25], [6.11, 14.7, 9.11], [10.54, 14.31, 9.33], [5.73, 7.76, 3.31], [7.46, 1.68, 0.04], [4.76, 13.3, 5.38], [0.79, 11.48, 11.59], [6.23, 9.32, 7.15]]}}, "density": {"method": "The volume that VASP's r²SCAN+rVV10 gave after the learned potential's quench.", "known_error": "It was about 4% under the measured density in 32 chalcogenide glasses and films.", "g_per_cm3": 5.56}, "thermal_conductivity": {"method": "Calculated by the harmonic theory of Allen and Feldman, in r²SCAN+rVV10 without spin, by our plane-wave PAW DFT code. That relaxed the cell's atoms again at its volume, to 0.003 eV/Å, and found its force constants by perturbation theory, at 300 eV and Γ. They were interpolated to 4×4×4 wavevectors. The long-ranged forces of the Born charges are left out in this cell, where the filled and empty levels at that k-point, which may be a defect's, lie within 0.5 eV, and the levels there are smeared by 0.05 eV. A mode's diffusivity sums its couplings to the others by the heat flux, and we gave that sum's delta function a Gaussian's standard deviation of 0.27 meV, which is four spacings of the lower half of the modes. The modes have Bose–Einstein statistics, and the structure is frozen at every temperature. Anharmonicity, the long free paths of sound waves, any electrons' heat and a film's interfaces are left out.", "known_error": "It usually reads low, and it failed its check on changes. For about 35 chalcogenide glasses and films at room temperature, it gave a median of about 0.75 of the measured value, and 0.6 to 1.15 for eight in ten. Most bulk selenides read about 0.7, as did Ge₂Sb₂Te₅, the best-measured film, while one laboratory's films and two Te-rich glasses mostly read high. It followed the changes among bulk Ge–Ga–Se glasses, but among like tellurides it did worse than assuming none. Other temperatures are unchecked, and many such glasses soften or crystallise below 600 K.", "cautions": ["Some of these results are doubtful; see the notes after them."], "at_300_k_w_per_m_k": 0.136, "along_x_y_and_z_at_300_k_w_per_m_k": [0.129, 0.144, 0.134], "by_temperature_w_per_m_k": {"100 K": 0.129, "150 K": 0.133, "200 K": 0.135, "250 K": 0.136, "300 K": 0.136, "400 K": 0.136, "500 K": 0.136, "600 K": 0.137}, "notes_on_the_results": {"cautions": ["In this cell, some interpolated modes away from Γ are imaginary, and are left out.", "It had an imaginary mode of 3.2 cm⁻¹ at Γ, and was pushed along that and relaxed again."]}}, "run_times": ["r²SCAN+rVV10 relaxation, perturbation theory and Allen–Feldman sums in our DFT code (100 atoms): 6,383 s on 16 vCPUs (AMD EPYC)."]}